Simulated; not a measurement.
{"material": "amorphous Si₈₄Ba₆Al₅B₅ oxynitride with 80% N", "nominal_atomic_percent": {"Al": 2.13, "B": 2.13, "Ba": 2.55, "N": 45.96, "O": 11.49, "Si": 35.74}, "how_its_cells_were_made": "The learned potential PET-MAD-S 1.6 cooled 6 melts of about 101 atoms (starting temperature 4000 to 4400 K) at 110 to 120 K/ps, with its pressure corrected to DFT's, to 45% of their starting temperature, and then to 300 K in a few ps. VASP, in r²SCAN+rVV10 without spin, then relaxed each glass's atoms and volume at 0 K. Springs kept the hot anions from pairing. So fast a quench leaves more disorder than a real glass has, and the composition may really crystallise or unmix.", "cell": "Number 4 of 6. One cell's values scatter about the glass's.", "atoms_in_the_cell": {"Al": 2, "B": 3, "Ba": 2, "N": 47, "O": 11, "Si": 36}, "structure": {"method": "A learned potential's quench, last relaxed in r²SCAN+rVV10 by our DFT code.", "cubic_cell_side_angstrom": 10.557, "positions_angstrom": {"Al": [[5.8, 5.49, 6.64], [8.91, 1.41, 1.48]], "B": [[3.86, 3.03, 7.07], [10.48, 3.02, 3.22], [4.81, 7.88, 0.09]], "Ba": [[2.39, 9.85, 0.17], [4.32, 5.33, 2.49]], "N": [[4.71, 2.11, 2.92], [4.02, 8.21, 9.39], [4.12, 3.59, 10.1], [3.78, 4.38, 7.46], [2.59, 1.74, 1.11], [2.77, 5.88, 9.4], [6.73, 2.92, 9.34], [5.34, 10.07, 7.66], [4.67, 0.48, 5.25], [9.26, 3.08, 8.04], [9.83, 10.43, 4.82], [4.21, 7.9, 1.34], [7.36, 2.53, 1.68], [9.25, 2.43, 0.05], [3.9, 10.33, 2.57], [8.8, 2.44, 5.4], [0.6, 9.24, 2.62], [7.15, 0.88, 3.84], [8.33, 10.05, 8.53], [3.29, 3.01, 5.64], [8.52, 6.83, 9.35], [8.38, 8.15, 4.09], [0.2, 6.58, 3.65], [3.04, 7.66, 3.67], [10.36, 8.96, 10.12], [5.63, 8.74, 3.97], [0.82, 2.18, 6.48], [1.02, 7.55, 8.15], [1.51, 8.38, 5.38], [7.94, 4.85, 0.79], [7.28, 9.56, 5.84], [10.06, 1.57, 3.03], [4.39, 5.83, 5.28], [2.0, 0.96, 4.2], [9.13, 7.44, 1.52], [5.69, 5.7, 8.58], [5.04, 0.96, 0.05], [7.01, 3.77, 3.79], [1.21, 3.51, 9.66], [0.08, 6.09, 10.36], [0.95, 3.57, 4.06], [1.88, 5.68, 5.58], [0.42, 1.02, 9.04], [4.46, 2.03, 7.85], [3.59, 7.72, 7.01], [6.95, 4.02, 6.63], [9.63, 4.72, 5.65]], "O": [[0.35, 9.94, 7.41], [6.45, 7.98, 7.94], [9.64, 3.91, 2.63], [2.67, 0.29, 7.22], [8.11, 5.77, 3.23], [6.84, 6.61, 5.72], [8.91, 10.26, 1.41], [9.56, 8.13, 6.47], [6.15, 7.5, 10.51], [7.08, 1.38, 7.17], [2.18, 4.58, 1.06]], "Si": [[1.3, 7.97, 3.72], [7.48, 2.86, 7.79], [4.19, 1.21, 1.45], [0.58, 8.4, 6.74], [2.54, 3.12, 0.23], [6.14, 10.29, 4.66], [2.75, 7.31, 8.5], [9.93, 3.15, 6.48], [1.18, 0.85, 7.5], [8.8, 1.17, 4.37], [10.24, 7.38, 9.29], [1.44, 5.14, 10.22], [8.04, 4.3, 2.47], [7.94, 3.97, 5.27], [0.46, 5.21, 4.73], [7.73, 3.22, 0.12], [3.04, 7.13, 5.4], [9.87, 10.2, 8.95], [6.85, 7.89, 4.82], [8.95, 6.16, 0.34], [3.26, 4.74, 5.88], [1.78, 2.44, 5.07], [9.15, 6.98, 3.15], [6.79, 6.91, 9.12], [4.24, 8.64, 2.82], [7.07, 10.34, 7.52], [4.88, 8.48, 7.92], [0.53, 0.18, 3.61], [10.33, 2.61, 9.36], [3.72, 0.89, 3.86], [9.83, 8.97, 1.25], [4.22, 4.95, 9.02], [4.29, 0.6, 6.95], [8.91, 9.11, 5.35], [5.11, 2.24, 9.53], [6.41, 2.28, 3.1]]}}, "density": {"method": "The volume that VASP's r²SCAN+rVV10 gave after the learned potential's quench.", "known_error": "It was 4% from the measured density (root mean square) in 45 oxide glasses and dense films.", "g_per_cm3": 3.11}, "thermal_conductivity": {"method": "Calculated by the harmonic theory of Allen and Feldman, in r²SCAN+rVV10 without spin, by our plane-wave PAW DFT code. That relaxed the cell's atoms again at its volume, to 0.003 eV/Å, and found its force constants by perturbation theory, at 500 eV and Γ. They were interpolated to 4×4×4 wavevectors, with the long-ranged forces of the Born charges. A mode's diffusivity sums its couplings to the others by the heat flux, and we gave that sum's delta function a Gaussian's standard deviation of 1.8 meV, which is four spacings of the lower half of the modes. The modes have Bose–Einstein statistics, and the structure is frozen at every temperature. Anharmonicity, the long free paths of sound waves, any electrons' heat and a film's interfaces are left out.", "known_error": "It usually reads low, and it failed its check on films. For about 55 bulk oxide glasses at room temperature, it gave a median 0.8 of the measured value, and 0.65 to 1.1 for eight in ten. About a quarter of those were measured as diffusivities, which we multiplied by our own heat capacities. For 19 oxide and nitride films the median was 0.8 too, but that range was 0.5 to 1.6, and it predicted the changes between one laboratory's films no better than assuming none. In–Zn and In–Ga–Zn oxides read 0.45 to 0.75, and no oxide of Hf or Zr could be checked. Other temperatures are nearly unchecked, and the cold values can be much lower still, as Si₃N₄'s was at 100 K.", "at_300_k_w_per_m_k": 1.14, "along_x_y_and_z_at_300_k_w_per_m_k": [1.21, 1.14, 1.08], "by_temperature_w_per_m_k": {"100 K": 0.411, "150 K": 0.669, "200 K": 0.872, "250 K": 1.03, "300 K": 1.14, "400 K": 1.3, "500 K": 1.4, "600 K": 1.46}}, "dielectric_response": {"method": "Perturbation theory in r²SCAN+rVV10 by our DFT code, on a shifted 2×2×2 mesh, with the ions' part from the harmonic modes at Γ. One soft mode can dominate that part in a cell.", "known_error": "These weren't themselves checked against measurements. In 356 oxide cells both constants were a median 2% above those of a method in VASP, whose static constant erred by about 25% against measured oxides. That one was 1.6 to 1.8 times too high for five of nine films with much La or Zr, and only 0.4 to 0.6 of the four highest measured constants, those of Nb₂O₅, SrTa₂O₆, LaLuO₃ and a bismuth borate.", "electronic_dielectric_constant": 3.76, "static_dielectric_constant": 8.17, "mean_born_charges_e": {"Al": 2.87, "B": 2.05, "Ba": 2.68, "N": -2.37, "O": -1.99, "Si": 3.22}}, "run_times": ["r²SCAN+rVV10 relaxation, perturbation theory with a field and Allen–Feldman sums in our DFT code (101 atoms): 321 s on 16 vCPUs (AMD EPYC)."]}